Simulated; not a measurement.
{"material": "amorphous Ga₀.₈Si₀.₂O₁.₆ on GaN", "family": "amorphous insulators on GaN and silicon carbide", "design": {"channel": "GaN", "host": "Ga", "guest": "Si", "share": 0.2, "nitrogen": 0}, "what": "band alignment of amorphous Ga₀.₈Si₀.₂O₁.₆ on GaN(0001)", "method": "The line-up is the mean of 10 stacks in r²SCAN, and the insulator's edges are the median of 6 vibrating cells in dielectric-dependent PBE0. All were quenched with the learned potential PET-MAD. The channel's edges are HSE06's, with spin–orbit coupling. The code is our DFT code, but for the channel's lattice and spin–orbit shift and the permittivity, which are VASP's. The interfaces are abrupt, with no interlayer. A stack has a gap if r²SCAN gives it over 0.3 eV at its one k-point. The others are averaged in, and the barriers are unsound if they are the majority. The optical permittivity is from r²SCAN in VASP.", "check_against_measurements": {"summary": "Barriers for holes were compared with 18 photoemission values from three groups, mostly of simple oxides on GaN. A change of insulator within one group's values was 0.63 eV off, against 1.03 eV for predicting no change, but among the metal oxides alone it was hardly better than predicting no change. Barriers for electrons failed the same check (1.6 eV off, no better than no change), and oxynitrides, the interface's own dipole and the other properties are unchecked.", "properties": {"barrier for holes": {"bar": "missed, with an error in a change of 0.63 eV, where 0.5 was allowed and predicting no change gives 1.03", "least_change_taken_as_resolved": "0.65 eV"}}, "failed": {"barrier for electrons": "an error in a change of 1.63 eV, against a bar of 0.50 and 1.60 for predicting no change"}}, "known_limit": "Against 12 measured cases on GaN and SiC, ten of this method's conduction edges were within about 0.8 eV, as often high as low. MgO's was about 3 eV too low, and that of an oxide of Al and Ti 1.5 eV too high. So a change in the barrier for electrons between insulators was no better than predicting none.", "caveats": ["By our own rule, a cell is partly crystallised if its cations' strongest Bragg peak is over half a perfect crystal's. Glassy ones have 0.15 to 0.4 of it, and some lie between.", "The hybrid's gaps of these glasses can miss those of real films by about 2 eV either way. Silica's is 9.9 eV against a measured 8.9 (Afanas'ev and Stesmans, 2000), and MgO's barriers on GaN are 2.3 eV for holes and 0.1 for electrons, against a measured 1.2 and 2.8 (Supardan and colleagues, 2019)."], "against_photoemission": "This very pair wasn't compared. In the check's Ga₂O₃ on GaN, the insulator's conduction edge over the channel's valence edge is 0.38 eV below one group's measured value, and the barrier for holes is within 0.1 eV of one group's measured value. This design may miss by another amount.", "percent_of_stacks_with_a_gap": 100.0, "channel_gap_ev": 3.154, "values": {"electron_barrier_ev": 1.069, "hole_barrier_ev": 1.419, "insulator_gap_ev": 5.642, "density_g_cm3": 4.233, "optical_permittivity": 2.976}, "standard_errors_of_sampling": {"electron_barrier_ev": 0.144, "hole_barrier_ev": 0.15, "insulator_gap_ev": 0.063, "density_g_cm3": 0.058, "optical_permittivity": 0.033}, "partly_crystallised_but_counted_with_the_rest": {"stacks": "0 of 10", "cells_of_the_glass": "0 of 6"}, "definitions": "The barrier for holes is the channel's valence edge less the insulator's, and that for electrons is the insulator's conduction edge less the channel's. By our own rule, the glass's valence edge passes over one filled level for every 20 anions, which in oxides usually puts it 0.2 to 0.7 eV under the highest, and with nitrogen can put it further. Its conduction edge passes over up to as many empty levels that are spread over fewer than ten atoms.", "run_times": ["r²SCAN and HSE06 on the channel's crystal in our DFT code (4 atoms): 11 s on 16 vCPUs (Intel Xeon).", "melt, quench and vibrations of the glass with PET-MAD, 6 runs (117 atoms): 2,373 to 4,207 s each on 4 vCPUs (AMD EPYC).", "r²SCAN relaxation of the glass in our DFT code, 6 runs (117 atoms): 227 to 546 s each on 16 vCPUs (AMD EPYC, Intel Xeon).", "levels of the glass in our DFT code, once with HSE06 and twice with dielectric-dependent PBE0, 6 runs (117 atoms): 322 to 567 s each on 16 vCPUs (AMD EPYC).", "melt and quench of the insulator on the channel with PET-MAD, 10 runs (307 atoms): 1,453 to 2,042 s each on 16 vCPUs (AMD EPYC).", "r²SCAN relaxation of the stack in our DFT code, 10 runs (397 atoms): 385 to 1,086 s each on 16 vCPUs (AMD EPYC, Intel Xeon)."]}